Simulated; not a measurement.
{"material": "amorphous Ga₀.₇Ta₀.₃O₁.₈ on InP", "family": "amorphous insulators on silicon, germanium and other cubic channels", "design": {"channel": "InP", "host": "Ga", "guest": "Ta", "share": 0.3, "nitrogen": 0}, "what": "one periodic stack of amorphous Ga₀.₇Ta₀.₃O₁.₈ and InP(001), with two interfaces", "formula": "Ga39In48Ta17O113P40", "method": "A stack is periodic, with two abrupt interfaces on InP(001), and has no native oxide, interlayer, hydrogen or fixed charge. Both of the channel's faces end in In. The insulator has just enough extra anions to take the electrons of the faces' cut bonds. The insulator was melted and quenched between the faces by the learned potential PET-MAD, with every mass set to 25 u, under restraints that keep the channel whole, its back bonds free of anions, the anions apart and the film unpolarised. Then r²SCAN relaxed it for up to about eight steps at one k-point, with the channel's inner planes held, and lined up the two sides by the potentials at their atoms. The insulator's edges are medians over 6 cells of the glass alone, which PET-MAD quenched and r²SCAN relaxed. They are from PBE0 with 1/ε∞ of exact exchange, in one snapshot of PET-MAD's zero-point and 300 K vibrations. The channel's edges are HSE06's at r²SCAN's lattice, with the valence edge raised as spin–orbit coupling raises r²SCAN's. The code is our DFT code, but for the channel's lattice and spin–orbit shift and the glass's ε∞, which are VASP's.", "check_against_measurements": {"summary": "This method failed its check, against internal photoemission from one group on 12 channels and photoemission from seven groups on silicon. Between channels, a change in the insulator's conduction edge over the channel's valence edge was 0.68 eV off (root mean square), where 0.5 was allowed and predicting no change gives 0.70. A change of insulator was 0.69 eV off for electrons, against 0.64, and 0.87 for holes, against 0.92. Without silica, both were about twice as far off as predicting no change. Against internal photoemission, the conduction edges of insulators other than silica lay 0.5 eV too low on silicon, on average, and 0.5 eV too high on germanium. Barriers for holes were 0.7 eV too high on average, and Al₂O₃'s and HfO₂'s on silicon 0.9 to 2.3 eV too high. Nine of the alloy channels weren't compared, SiGe among them. The channel's gap, which the barrier for electrons subtracts, is unchecked, as are the density, the permittivity and the bonds.", "properties": {}}, "caveats": ["The potential feels no long-range field, and it sets where the ions near the interface end up, and so the interface's dipole. Melting eight pairs again in r²SCAN moved their mean barriers by up to 0.7 eV, and the standard errors leave that out.", "A stack has a gap if r²SCAN gives it over 0.3 eV at its one k-point. The others are averaged in, and the mean is unsound if they are the majority.", "By our own rule, a cell is partly crystallised if its cations' strongest Bragg peak is over half a perfect crystal's. Glassy ones have 0.15 to 0.4 of it, and some lie between.", "The hybrid's gaps of these glasses can miss those of real films by about 2 eV either way. Silica's is 9.9 eV against a measured 8.9 (Afanas'ev and Stesmans, 2000)."], "this_stack": {"electron_barrier_ev": 1.741, "hole_barrier_ev": 2.585, "r2scan_gap_at_one_k_point_ev": 1.731}, "mean_of_all_stacks": {"electron_barrier_ev": 1.548, "hole_barrier_ev": 2.777, "percent_with_a_gap": 100.0}, "partly_crystallised": false, "strongest_bragg_peak_of_the_cations": 0.188, "mean_atom_of_the_channel_faces": {"bonds_to_insulator_anions": 2.562, "bonds_to_insulator_cations": 0.438, "bonds_along_the_face": 0.0, "share_with_under_four_bonds": 0.0}, "largest_force_left_ev_angstrom": 0.083, "quench_ps": 14.4, "structure_from_learned_potential": {"lattice_angstrom": [[11.81, 0.0, 0.0], [0.0, 11.81, 0.0], [0.0, 0.0, 32.961]], "sites_fractional": [["In", 0.0017, 0.0275, 0.4494], ["In", 0.2594, 0.2504, 0.4489], ["In", 0.0352, 0.5208, 0.4481], ["In", 0.2517, 0.7618, 0.4471], ["In", 0.496, 0.9887, 0.441], ["In", 0.7256, 0.2594, 0.4633], ["In", 0.4871, 0.5122, 0.4507], ["In", 0.7347, 0.7213, 0.4381], ["P", 0.1289, 0.37, 0.4038], ["P", 0.3779, 0.1265, 0.4012], ["P", 0.1156, 0.881, 0.4061], ["P", 0.3736, 0.631, 0.4013], ["P", 0.6219, 0.3786, 0.4079], ["P", 0.8652, 0.1405, 0.4062], ["P", 0.6334, 0.8729, 0.4003], ["P", 0.8897, 0.6189, 0.4004], ["In", 0.997, 0.2484, 0.3593], ["In", 0.2474, 0.9989, 0.3591], ["In", 0.0033, 0.7548, 0.3574], ["In", 0.2516, 0.4988, 0.3587], ["In", 0.5054, 0.254, 0.359], ["In", 0.7602, 0.0079, 0.3588], ["In", 0.4999, 0.7497, 0.357], ["In", 0.7493, 0.4941, 0.3595], ["P", 0.125, 0.125, 0.3135], ["P", 0.375, 0.375, 0.3135], ["P", 0.125, 0.625, 0.3135], ["P", 0.375, 0.875, 0.3135], ["P", 0.625, 0.125, 0.3135], ["P", 0.875, 0.375, 0.3135], ["P", 0.625, 0.625, 0.3135], ["P", 0.875, 0.875, 0.3135], ["In", 0.0, 0.0, 0.2687], ["In", 0.25, 0.25, 0.2687], ["In", 0.0, 0.5, 0.2687], ["In", 0.25, 0.75, 0.2687], ["In", 0.5, 0.0, 0.2687], ["In", 0.75, 0.25, 0.2687], ["In", 0.5, 0.5, 0.2687], ["In", 0.75, 0.75, 0.2687], ["P", 0.125, 0.375, 0.2239], ["P", 0.375, 0.125, 0.2239], ["P", 0.125, 0.875, 0.2239], ["P", 0.375, 0.625, 0.2239], ["P", 0.625, 0.375, 0.2239], ["P", 0.875, 0.125, 0.2239], ["P", 0.625, 0.875, 0.2239], ["P", 0.875, 0.625, 0.2239], ["In", 0.0, 0.25, 0.1791], ["In", 0.25, 0.0, 0.1791], ["In", 0.0, 0.75, 0.1791], ["In", 0.25, 0.5, 0.1791], ["In", 0.5, 0.25, 0.1791], ["In", 0.75, 0.0, 0.1791], ["In", 0.5, 0.75, 0.1791], ["In", 0.75, 0.5, 0.1791], ["P", 0.125, 0.125, 0.1344], ["P", 0.375, 0.375, 0.1344], ["P", 0.125, 0.625, 0.1344], ["P", 0.375, 0.875, 0.1344], ["P", 0.625, 0.125, 0.1344], ["P", 0.875, 0.375, 0.1344], ["P", 0.625, 0.625, 0.1344], ["P", 0.875, 0.875, 0.1344], ["In", 0.9956, 0.005, 0.0883], ["In", 0.2399, 0.2624, 0.0921], ["In", 0.9933, 0.509, 0.088], ["In", 0.2472, 0.7509, 0.0879], ["In", 0.4933, 0.0096, 0.0883], ["In", 0.7425, 0.2548, 0.0876], ["In", 0.4981, 0.5028, 0.0879], ["In", 0.7534, 0.7479, 0.0897], ["P", 0.1251, 0.3871, 0.0457], ["P", 0.3666, 0.1488, 0.0482], ["P", 0.1264, 0.8869, 0.0432], ["P", 0.3681, 0.6205, 0.0429], ["P", 0.6222, 0.383, 0.0393], ["P", 0.8636, 0.1249, 0.0422], ["P", 0.6333, 0.8831, 0.0495], ["P", 0.8698, 0.6293, 0.0389], ["In", 0.9904, 0.2647, 0.007], ["In", 0.2526, 0.0208, 0.0023], ["In", 0.0033, 0.7588, 0.9987], ["In", 0.2496, 0.4845, 0.9926], ["In", 0.4791, 0.2663, 0.998], ["In", 0.7613, 0.9767, 0.9968], ["In", 0.4878, 0.7738, 0.0111], ["In", 0.7233, 0.5274, 0.9921], ["Ga", 0.4294, 0.3175, 0.5188], ["Ga", 0.2005, 0.1837, 0.6697], ["Ta", 0.3827, 0.073, 0.6003], ["O", 0.142, 0.5542, 0.7125], ["O", 0.8316, 0.1833, 0.765], ["O", 0.3403, 0.4495, 0.8623], ["Ga", 0.5903, 0.1198, 0.524], ["O", 0.9306, 0.6628, 0.7238], ["O", 0.0703, 0.1328, 0.6422], ["O", 0.6303, 0.7345, 0.714], ["O", 0.9728, 0.7434, 0.8452], ["O", 0.2523, 0.0503, 0.9392], ["O", 0.4483, 0.9885, 0.9008], ["Ga", 0.3956, 0.8883, 0.5158], ["Ga", 0.6321, 0.6792, 0.6649], ["O", 0.9572, 0.0494, 0.7191], ["Ga", 0.4844, 0.741, 0.7293], ["Ga", 0.6472, 0.0333, 0.8163], ["O", 0.4074, 0.5719, 0.5136], ["Ga", 0.7467, 0.7036, 0.5915], ["Ga", 0.0081, 0.2079, 0.5977], ["O", 0.6592, 0.0763, 0.8715], ["O", 0.3696, 0.3706, 0.963], ["Ta", 0.9213, 0.0576, 0.7748], ["O", 0.0899, 0.586, 0.7901], ["O", 0.9076, 0.4902, 0.4922], ["Ga", 0.8371, 0.111, 0.5258], ["O", 0.1428, 0.109, 0.4742], ["O", 0.7592, 0.7312, 0.8103], ["O", 0.8334, 0.8891, 0.8816], ["Ta", 0.0207, 0.5978, 0.8469], ["O", 0.716, 0.091, 0.4882], ["O", 0.2779, 0.787, 0.599], ["Ta", 0.4374, 0.7806, 0.6085], ["Ga", 0.9482, 0.8881, 0.9197], ["O", 0.6113, 0.8879, 0.8385], ["O", 0.2921, 0.0178, 0.5579], ["O", 0.6552, 0.5794, 0.4694], ["O", 0.5542, 0.2498, 0.4939], ["Ta", 0.3011, 0.9452, 0.8898], ["O", 0.2338, 0.8285, 0.9195], ["O", 0.0429, 0.1099, 0.8032], ["O", 0.5787, 0.1049, 0.777], ["O", 0.1673, 0.6618, 0.9868], ["Ta", 0.2466, 0.514, 0.516], ["Ta", 0.6099, 0.72, 0.8299], ["Ga", 0.6393, 0.4507, 0.8891], ["O", 0.6446, 0.7502, 0.8961], ["O", 0.0576, 0.849, 0.6919], ["Ga", 0.052, 0.0001, 0.6764], ["O", 0.5329, 0.1494, 0.9546], ["O", 0.7602, 0.232, 0.9304], ["O", 0.5444, 0.316, 0.8916], ["O", 0.3083, 0.3957, 0.5544], ["O", 0.2731, 0.4453, 0.7785], ["Ga", 0.5814, 0.1324, 0.7221], ["O", 0.7344, 0.3878, 0.7739], ["Ga", 0.7626, 0.4618, 0.8195], ["Ga", 0.1042, 0.395, 0.8967], ["Ga", 0.876, 0.46, 0.606], ["O", 0.1154, 0.4119, 0.5064], ["Ga", 0.8223, 0.0849, 0.6809], ["O", 0.171, 0.6295, 0.8695], ["O", 0.7078, 0.1797, 0.5589], ["O", 0.184, 0.7584, 0.7555], ["Ta", 0.7622, 0.5564, 0.5148], ["O", 0.0667, 0.883, 0.5883], ["O", 0.4214, 0.9529, 0.0007], ["O", 0.4614, 0.8094, 0.948], ["O", 0.9738, 0.5003, 0.8909], ["Ga", 0.4996, 0.9892, 0.9542], ["O", 0.3987, 0.8497, 0.4611], ["Ga", 0.6209, 0.1857, 0.9087], ["O", 0.2101, 0.0402, 0.6906], ["Ga", 0.6788, 0.9181, 0.8915], ["O", 0.1043, 0.4007, 0.8348], ["Ga", 0.6555, 0.4049, 0.6685], ["Ta", 0.2499, 0.5861, 0.7585], ["O", 0.2857, 0.2219, 0.8047], ["O", 0.7709, 0.3718, 0.8661], ["O", 0.8994, 0.3828, 0.974], ["O", 0.829, 0.835, 0.5724], ["O", 0.5173, 0.5145, 0.9167], ["O", 0.1099, 0.1743, 0.9739], ["Ga", 0.3324, 0.6102, 0.8572], ["O", 0.3115, 0.6675, 0.804], ["O", 0.5587, 0.5271, 0.664], ["O", 0.6554, 0.9587, 0.9459], ["O", 0.3924, 0.8644, 0.742], ["O", 0.3017, 0.2008, 0.6241], ["Ga", 0.0241, 0.439, 0.7859], ["O", 0.3187, 0.8722, 0.8405], ["O", 0.4936, 0.1428, 0.5728], ["O", 0.2792, 0.4922, 0.6499], ["Ga", 0.856, 0.8397, 0.8271], ["O", 0.7289, 0.4011, 0.521], ["O", 0.8913, 0.8841, 0.9724], ["O", 0.613, 0.7586, 0.6161], ["O", 0.1313, 0.2066, 0.5602], ["O", 0.2412, 0.8364, 0.5149], ["Ta", 0.1833, 0.6739, 0.9303], ["Ga", 0.6704, 0.3282, 0.5676], ["Ta", 0.52, 0.6812, 0.9233], ["O", 0.4388, 0.732, 0.6666], ["O", 0.9058, 0.517, 0.8132], ["O", 0.8576, 0.2349, 0.6816], ["O", 0.8966, 0.2372, 0.4963], ["O", 0.2464, 0.9916, 0.7744], ["O", 0.6459, 0.6102, 0.5534], ["O", 0.783, 0.4605, 0.6964], ["Ga", 0.2276, 0.3079, 0.5874], ["O", 0.5248, 0.3904, 0.56], ["Ga", 0.9248, 0.9437, 0.5971], ["O", 0.0303, 0.7473, 0.5237], ["Ga", 0.4119, 0.3956, 0.9097], ["Ga", 0.8983, 0.8231, 0.5207], ["O", 0.0292, 0.7529, 0.9315], ["O", 0.9649, 0.3736, 0.7423], ["Ta", 0.0317, 0.7753, 0.7391], ["O", 0.2037, 0.0593, 0.8658], ["Ga", 0.5004, 0.5483, 0.5594], ["O", 0.1138, 0.3522, 0.6199], ["Ga", 0.8739, 0.5804, 0.6832], ["O", 0.9619, 0.8771, 0.7754], ["O", 0.9039, 0.9787, 0.6498], ["O", 0.9766, 0.5023, 0.649], ["Ga", 0.2579, 0.3558, 0.8259], ["Ga", 0.9686, 0.3603, 0.5193], ["O", 0.9148, 0.9701, 0.5019], ["O", 0.6445, 0.2861, 0.7049], ["O", 0.687, 0.0437, 0.6969], ["O", 0.8038, 0.7193, 0.4966], ["O", 0.4731, 0.8121, 0.5538], ["O", 0.1793, 0.3146, 0.697], ["O", 0.3555, 0.4, 0.4741], ["O", 0.7444, 0.4796, 0.9319], ["Ga", 0.406, 0.5754, 0.6637], ["O", 0.8485, 0.5794, 0.5689], ["O", 0.3783, 0.6062, 0.723], ["Ta", 0.8134, 0.3196, 0.7305], ["O", 0.5253, 0.7153, 0.7846], ["O", 0.7814, 0.6479, 0.645], ["O", 0.2092, 0.2749, 0.8952], ["O", 0.3408, 0.6363, 0.9223], ["O", 0.728, 0.3946, 0.6156], ["O", 0.4961, 0.0071, 0.5038], ["O", 0.8034, 0.9855, 0.807], ["O", 0.4302, 0.6126, 0.6023], ["O", 0.5986, 0.6493, 0.9753], ["O", 0.1865, 0.6028, 0.4703], ["O", 0.9322, 0.3391, 0.5746], ["O", 0.4361, 0.9465, 0.626], ["Ga", 0.2988, 0.8381, 0.7872], ["Ga", 0.2006, 0.1004, 0.8108], ["Ta", 0.1555, 0.7778, 0.5586], ["O", 0.4686, 0.683, 0.8642], ["Ta", 0.8547, 0.3524, 0.9195], ["Ta", 0.1258, 0.1429, 0.918], ["O", 0.0208, 0.024, 0.9118], ["O", 0.6494, 0.5494, 0.8429], ["O", 0.4328, 0.1117, 0.7052], ["O", 0.1636, 0.4971, 0.9352], ["Ga", 0.2067, 0.1151, 0.5242], ["O", 0.9971, 0.273, 0.9078], ["Ga", 0.3369, 0.0119, 0.7275], ["O", 0.9212, 0.0893, 0.5738], ["O", 0.3246, 0.2031, 0.507], ["O", 0.1903, 0.6118, 0.5552], ["Ta", 0.14, 0.4463, 0.6695]]}, "structure_after_r2scan": {"lattice_angstrom": [[11.81, 0.0, 0.0], [0.0, 11.81, 0.0], [0.0, 0.0, 32.961]], "sites_fractional": [["In", 0.999, 0.0225, 0.4508], ["In", 0.2529, 0.2427, 0.4512], ["In", 0.0302, 0.5183, 0.4477], ["In", 0.2517, 0.755, 0.4475], ["In", 0.4936, 0.9837, 0.4416], ["In", 0.7235, 0.2507, 0.4635], ["In", 0.4841, 0.5069, 0.4513], ["In", 0.7325, 0.7182, 0.4392], ["P", 0.1267, 0.3665, 0.4048], ["P", 0.3758, 0.1239, 0.4028], ["P", 0.1158, 0.8784, 0.4073], ["P", 0.3729, 0.6261, 0.4012], ["P", 0.6208, 0.3746, 0.4091], ["P", 0.8651, 0.138, 0.4069], ["P", 0.6341, 0.8718, 0.401], ["P", 0.8871, 0.6187, 0.4006], ["In", 0.9957, 0.2471, 0.3594], ["In", 0.2465, 0.9974, 0.3594], ["In", 0.003, 0.7543, 0.3576], ["In", 0.2489, 0.4956, 0.3588], ["In", 0.5036, 0.2519, 0.3595], ["In", 0.7601, 0.0073, 0.3587], ["In", 0.4993, 0.7487, 0.3575], ["In", 0.7471, 0.4921, 0.3597], ["P", 0.125, 0.125, 0.3135], ["P", 0.375, 0.375, 0.3135], ["P", 0.125, 0.625, 0.3135], ["P", 0.375, 0.875, 0.3135], ["P", 0.625, 0.125, 0.3135], ["P", 0.875, 0.375, 0.3135], ["P", 0.625, 0.625, 0.3135], ["P", 0.875, 0.875, 0.3135], ["In", 0.0, 0.0, 0.2687], ["In", 0.25, 0.25, 0.2687], ["In", 0.0, 0.5, 0.2687], ["In", 0.25, 0.75, 0.2687], ["In", 0.5, 0.0, 0.2687], ["In", 0.75, 0.25, 0.2687], ["In", 0.5, 0.5, 0.2687], ["In", 0.75, 0.75, 0.2687], ["P", 0.125, 0.375, 0.2239], ["P", 0.375, 0.125, 0.2239], ["P", 0.125, 0.875, 0.2239], ["P", 0.375, 0.625, 0.2239], ["P", 0.625, 0.375, 0.2239], ["P", 0.875, 0.125, 0.2239], ["P", 0.625, 0.875, 0.2239], ["P", 0.875, 0.625, 0.2239], ["In", 0.0, 0.25, 0.1791], ["In", 0.25, 0.0, 0.1791], ["In", 0.0, 0.75, 0.1791], ["In", 0.25, 0.5, 0.1791], ["In", 0.5, 0.25, 0.1791], ["In", 0.75, 0.0, 0.1791], ["In", 0.5, 0.75, 0.1791], ["In", 0.75, 0.5, 0.1791], ["P", 0.125, 0.125, 0.1344], ["P", 0.375, 0.375, 0.1344], ["P", 0.125, 0.625, 0.1344], ["P", 0.375, 0.875, 0.1344], ["P", 0.625, 0.125, 0.1344], ["P", 0.875, 0.375, 0.1344], ["P", 0.625, 0.625, 0.1344], ["P", 0.875, 0.875, 0.1344], ["In", 0.9961, 0.0029, 0.0885], ["In", 0.2395, 0.2626, 0.0921], ["In", 0.9939, 0.507, 0.0878], ["In", 0.2456, 0.7511, 0.0881], ["In", 0.4927, 0.0089, 0.0885], ["In", 0.7444, 0.2523, 0.0876], ["In", 0.4991, 0.5006, 0.0883], ["In", 0.7532, 0.7474, 0.0896], ["P", 0.1259, 0.3858, 0.0449], ["P", 0.3625, 0.1436, 0.0486], ["P", 0.123, 0.8827, 0.0429], ["P", 0.3655, 0.6166, 0.0443], ["P", 0.6186, 0.3753, 0.0398], ["P", 0.8636, 0.1205, 0.0422], ["P", 0.6313, 0.8821, 0.0493], ["P", 0.8661, 0.6241, 0.0393], ["In", 0.9949, 0.2572, 0.0072], ["In", 0.2464, 0.019, 0.0017], ["In", 0.9992, 0.7526, 0.9992], ["In", 0.2556, 0.4829, 0.9922], ["In", 0.4761, 0.2567, 0.9985], ["In", 0.7591, 0.9742, 0.9963], ["In", 0.4822, 0.771, 0.0131], ["In", 0.7225, 0.5163, 0.9935], ["Ga", 0.4261, 0.3093, 0.5196], ["Ga", 0.1942, 0.1714, 0.6697], ["Ta", 0.3823, 0.0649, 0.6046], ["O", 0.1354, 0.5444, 0.7119], ["O", 0.8304, 0.1647, 0.7648], ["O", 0.335, 0.436, 0.8624], ["Ga", 0.5861, 0.1106, 0.525], ["O", 0.9218, 0.6455, 0.725], ["O", 0.0656, 0.1195, 0.6427], ["O", 0.6296, 0.7088, 0.715], ["O", 0.9708, 0.7345, 0.8469], ["O", 0.2444, 0.0352, 0.9374], ["O", 0.4446, 0.9777, 0.9008], ["Ga", 0.4102, 0.8637, 0.5144], ["Ga", 0.6302, 0.66, 0.6647], ["O", 0.9568, 0.0319, 0.719], ["Ga", 0.4842, 0.7218, 0.7303], ["Ga", 0.6426, 0.0164, 0.8164], ["O", 0.4067, 0.5653, 0.5136], ["Ga", 0.7474, 0.6912, 0.5919], ["Ga", 0.0051, 0.1969, 0.5981], ["O", 0.6543, 0.0626, 0.8711], ["O", 0.3641, 0.3569, 0.963], ["Ta", 0.9186, 0.0366, 0.7746], ["O", 0.0823, 0.5829, 0.7888], ["O", 0.9084, 0.4802, 0.4932], ["Ga", 0.8335, 0.1024, 0.5265], ["O", 0.1413, 0.0994, 0.4766], ["O", 0.7516, 0.7143, 0.814], ["O", 0.8258, 0.874, 0.883], ["Ta", 0.0194, 0.5885, 0.8477], ["O", 0.7122, 0.0831, 0.4889], ["O", 0.2805, 0.7775, 0.5986], ["Ta", 0.4388, 0.7713, 0.6097], ["Ga", 0.9436, 0.8784, 0.92], ["O", 0.6035, 0.8729, 0.8394], ["O", 0.2827, 0.0155, 0.5653], ["O", 0.6542, 0.5746, 0.4702], ["O", 0.55, 0.2399, 0.4948], ["Ta", 0.2994, 0.9318, 0.8884], ["O", 0.2363, 0.8117, 0.9173], ["O", 0.0397, 0.0869, 0.8031], ["O", 0.5762, 0.0866, 0.776], ["O", 0.1546, 0.6504, 0.9881], ["Ta", 0.2443, 0.5041, 0.5157], ["Ta", 0.6018, 0.7046, 0.8326], ["Ga", 0.6327, 0.436, 0.8903], ["O", 0.6339, 0.7353, 0.8971], ["O", 0.0519, 0.8305, 0.6928], ["Ga", 0.0513, 0.9814, 0.6762], ["O", 0.5253, 0.1369, 0.9552], ["O", 0.7505, 0.2116, 0.9322], ["O", 0.5382, 0.3013, 0.892], ["O", 0.3054, 0.3892, 0.556], ["O", 0.2602, 0.4352, 0.7803], ["Ga", 0.5815, 0.1149, 0.7212], ["O", 0.7344, 0.3699, 0.776], ["Ga", 0.7585, 0.4497, 0.8209], ["Ga", 0.0939, 0.3871, 0.898], ["Ga", 0.8727, 0.4496, 0.6059], ["O", 0.1163, 0.4009, 0.5076], ["Ga", 0.8241, 0.0682, 0.6811], ["O", 0.1735, 0.6182, 0.87], ["O", 0.7044, 0.1712, 0.5595], ["O", 0.1857, 0.7454, 0.7531], ["Ta", 0.7621, 0.5468, 0.5146], ["O", 0.067, 0.8688, 0.5887], ["O", 0.4126, 0.9459, 0.0013], ["O", 0.4631, 0.8025, 0.9497], ["O", 0.972, 0.4993, 0.8926], ["Ga", 0.4937, 0.9756, 0.9548], ["O", 0.408, 0.8333, 0.4597], ["Ga", 0.611, 0.1685, 0.9087], ["O", 0.2094, 0.025, 0.689], ["Ga", 0.6712, 0.9036, 0.8925], ["O", 0.0935, 0.3985, 0.835], ["Ga", 0.6538, 0.3872, 0.6685], ["Ta", 0.246, 0.5726, 0.7567], ["O", 0.2741, 0.2117, 0.8039], ["O", 0.7675, 0.3591, 0.8677], ["O", 0.8894, 0.3683, 0.9756], ["O", 0.8316, 0.8211, 0.5727], ["O", 0.5111, 0.4995, 0.9182], ["O", 0.1103, 0.162, 0.9728], ["Ga", 0.3268, 0.5932, 0.8524], ["O", 0.3083, 0.6559, 0.8019], ["O", 0.5561, 0.5083, 0.6641], ["O", 0.6507, 0.949, 0.9463], ["O", 0.3938, 0.8486, 0.7408], ["O", 0.2996, 0.1963, 0.6263], ["Ga", 0.0157, 0.4363, 0.7853], ["O", 0.3168, 0.862, 0.8386], ["O", 0.49, 0.1303, 0.5743], ["O", 0.2749, 0.477, 0.6512], ["Ga", 0.8499, 0.8238, 0.8287], ["O", 0.7262, 0.3912, 0.5201], ["O", 0.8892, 0.8801, 0.9729], ["O", 0.6148, 0.7457, 0.6173], ["O", 0.1266, 0.1988, 0.5606], ["O", 0.2521, 0.8294, 0.5157], ["Ta", 0.1812, 0.6612, 0.932], ["Ga", 0.6675, 0.3201, 0.5669], ["Ta", 0.5119, 0.6663, 0.9272], ["O", 0.4399, 0.7158, 0.6667], ["O", 0.8999, 0.5105, 0.8148], ["O", 0.8567, 0.2189, 0.6829], ["O", 0.8957, 0.2271, 0.4974], ["O", 0.2479, 0.9794, 0.7724], ["O", 0.6467, 0.5974, 0.5543], ["O", 0.7784, 0.443, 0.6972], ["Ga", 0.225, 0.2977, 0.5878], ["O", 0.5223, 0.3824, 0.5602], ["Ga", 0.9255, 0.9316, 0.5967], ["O", 0.0387, 0.7489, 0.5196], ["Ga", 0.4066, 0.3826, 0.91], ["Ga", 0.9007, 0.8141, 0.5205], ["O", 0.0293, 0.7477, 0.9324], ["O", 0.9599, 0.3642, 0.7426], ["Ta", 0.0289, 0.7535, 0.7396], ["O", 0.2, 0.0465, 0.8648], ["Ga", 0.4988, 0.5409, 0.5593], ["O", 0.1099, 0.3391, 0.6207], ["Ga", 0.8694, 0.5628, 0.6842], ["O", 0.9605, 0.8579, 0.775], ["O", 0.9038, 0.962, 0.6496], ["O", 0.9725, 0.4878, 0.6496], ["Ga", 0.2441, 0.3411, 0.8282], ["Ga", 0.9695, 0.3493, 0.5197], ["O", 0.91, 0.9625, 0.5027], ["O", 0.642, 0.2692, 0.7056], ["O", 0.6875, 0.0267, 0.6963], ["O", 0.8064, 0.7094, 0.4973], ["O", 0.4809, 0.7918, 0.5547], ["O", 0.1709, 0.3009, 0.6983], ["O", 0.3518, 0.3928, 0.4754], ["O", 0.7366, 0.4626, 0.9334], ["Ga", 0.4045, 0.5592, 0.6621], ["O", 0.8489, 0.5693, 0.5688], ["O", 0.3769, 0.5884, 0.7226], ["Ta", 0.8107, 0.3025, 0.7318], ["O", 0.5204, 0.6992, 0.7863], ["O", 0.7794, 0.6281, 0.6447], ["O", 0.1976, 0.2651, 0.8908], ["O", 0.3385, 0.6226, 0.9362], ["O", 0.726, 0.3821, 0.6155], ["O", 0.4944, 0.9946, 0.5052], ["O", 0.7987, 0.9666, 0.8069], ["O", 0.4281, 0.6, 0.6031], ["O", 0.5943, 0.6362, 0.9772], ["O", 0.1853, 0.5938, 0.4704], ["O", 0.9298, 0.3292, 0.5749], ["O", 0.4372, 0.9323, 0.6273], ["Ga", 0.2972, 0.8254, 0.7855], ["Ga", 0.1975, 0.0846, 0.8094], ["Ta", 0.1597, 0.7695, 0.5577], ["O", 0.455, 0.6669, 0.8675], ["Ta", 0.843, 0.3326, 0.9217], ["Ta", 0.1209, 0.1303, 0.9161], ["O", 0.0116, 0.0171, 0.9101], ["O", 0.6413, 0.5336, 0.844], ["O", 0.4347, 0.0923, 0.7021], ["O", 0.1604, 0.4843, 0.9358], ["Ga", 0.2066, 0.1038, 0.5266], ["O", 0.9902, 0.2641, 0.9097], ["Ga", 0.3374, 0.9943, 0.725], ["O", 0.9169, 0.0784, 0.5748], ["O", 0.322, 0.1943, 0.509], ["O", 0.1879, 0.6046, 0.5549], ["Ta", 0.1344, 0.4317, 0.6698]]}, "definitions": "The barrier for holes is the channel's valence edge less the insulator's, and that for electrons is the insulator's conduction edge less the channel's. By our own rule, the glass's valence edge passes over one filled level for every 20 anions, which in oxides usually puts it 0.2 to 0.7 eV under the highest, and with nitrogen can put it further. Its conduction edge passes over up to as many empty levels that are spread over fewer than ten atoms.", "run_times": ["r²SCAN and HSE06 on the channel's crystal in our DFT code (8 atoms): 28 s on 16 vCPUs (AMD EPYC).", "melt, quench and vibrations of the glass with PET-MAD, 6 runs (112 atoms): 1,640 to 2,777 s each on 4 vCPUs (AMD EPYC).", "r²SCAN relaxation of the glass in our DFT code, 6 runs (112 atoms): 153 to 510 s each on 16 vCPUs (AMD EPYC, Intel Xeon).", "levels of the glass in our DFT code, once with HSE06 and twice with dielectric-dependent PBE0, 6 runs (112 atoms): 334 to 880 s each on 16 vCPUs (AMD EPYC, Intel Xeon).", "melt and quench of the insulator on the channel with PET-MAD, 10 runs (257 atoms): 969 to 1,777 s each on 16 vCPUs (AMD EPYC, Intel Xeon).", "r²SCAN relaxation of the stack in our DFT code, 10 runs (257 atoms): 211 to 493 s each on 16 vCPUs (AMD EPYC, Intel Xeon)."]}